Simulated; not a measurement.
{"formula": "Cs2NaBiCl6", "space_group": "R-3", "property": "spin–orbit splittings at the band edges", "method": {"name": "r²SCAN with spin–orbit coupling", "program": "dft", "known_error": "In our tests on 11 semiconductors with no atom heavier than tellurium, r²SCAN's split-off energies were typically 5% under the measured ones (in Carrier and Wei, arXiv:cond-mat/0403409), while its gaps are usually too narrow, and its spin splittings have had only one test against measurement (Sakano et al., arXiv:1205.3005)."}, "notes": ["The bands, and so the gap, were made self-consistent with spin–orbit coupling, with no atom moved.", "The crystal has an inversion, which with time reversal keeps every level twofold, so no band's spins are split.", "Coordinates of k are in the reciprocal axes of the conventional cell.", "The remaining notes are on the crystal's structure and ground state.", "Without spin–orbit coupling, the gap in r²SCAN+rVV10 of a compound of Pb, Bi or Po can be far wider than the real one, as it is in PbTe and Bi₂Te₃.", "With spin–orbit coupling a gap in r²SCAN+rVV10 is usually too narrow, so it needn't be nearer the real one than the gap without."], "values": {"r²SCAN_gap_without_the_coupling_eV": 4.21, "r²SCAN_gap_with_the_coupling_eV": 3.22, "valence_top_at": "near k = (0.48, −0.25, 1.48)", "conduction_bottom_at": "Γ", "valence_spin_splitting_meV": 0, "valence_spin_splitting_coefficient_α_eV_Å": 0, "conduction_spin_splitting_meV": 0, "conduction_spin_splitting_coefficient_α_eV_Å": 0}, "measured": ["Measured on Cs2NaBiCl6 (Fm-3m): optical gap 3.1 eV (powder, diffuse reflectance).", "Measured on Cs2NaBiCl6 (Fm-3m): optical gap 3.42 eV (UV-vis absorption)."], "structure": {"cell": {"a": 7.629, "c": 18.562}, "sites": [["Cs", "6c", 0, 0, 0.2497], ["Na", "3a", 0, 0, 0], ["Bi", "3b", 0, 0, 0.5], ["Cl", "18f", 0.0008, 0.4783, 0.2501]], "relaxed_in": "r²SCAN+rVV10", "starting_structure": "a calculated one from the Open Quantum Materials Database"}, "ground_state": {"method": "r²SCAN+rVV10", "program": "dft", "energy_above_hull_meV_per_atom": 0, "magnetic_order": "none"}, "notes_on_the_results": {"notes": ["Without the coupling, the conduction edge at the zone-boundary point k = (0, 0, 1.5) has three levels within 945 meV. With it, the second pair of levels there lies 1.76 eV higher than the first, and the third 2.32 eV higher. The closest fit to one threefold level has a split-off energy of 1.87 eV. That doesn't count as a value, since levels so far apart may be unrelated, and fit by chance.", "Without the coupling, the valence edge isn't a threefold level that lies clear of the other bands, so it gets no split-off energy."]}, "run_times": {"this_property": ["r²SCAN single point, 2 runs (10 atoms): 5 s (3×3×3 k-mesh) and 12 s (5×5×5 k-mesh) on 4 vCPUs (Intel Xeon).", "r²SCAN single point with band energies, 3 runs (10 atoms, 3×3×3 k-mesh): from 9 s (bands at 15 k-points) to 14 s (bands at 42 k-points) on 4 vCPUs (Intel Xeon), summing to 35 s.", "r²SCAN+SOC single point with band energies (10 atoms, 3×3×3 k-mesh, with a search for the band edges over many further k-points): 3 s on 16 vCPUs (AMD EPYC).", "Together these used 4.3 vCPU-minutes."]}}